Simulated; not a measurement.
{"formula": "Ag6Mo10O33", "space_group": "P-1", "property": "the electronic and static permittivities, Born charges and optical vibrations at Γ", "method": {"name": "the dielectric response, starting from the crystal as relaxed in B3LYP", "program": "our DFT code", "run_in": "B3LYP", "as_run": ["Our DFT code calculated the response to a field and the vibrations at Γ by perturbation theory in B3LYP, for the relaxed crystal. The force constants come from a coarser k-mesh than usual, and are corrected by the change that r²SCAN shows between the two."], "by_quantity": ["birefringence: B3LYP, of the electrons alone, at long wavelengths; in size", "refractive index: B3LYP, of the electrons alone, at long wavelengths"], "in_general": "Perturbation theory gives the electronic permittivity and, except in most magnets, the Born charges. Where it can't take the ground state's functional, another stands in. Harmonic vibrations give the ions' part. Against measurements, r²SCAN's electronic permittivity was typically 5% off (HSE06's 2%), at worst 31% high or 66% low, and the top frequency 3%. Across 120 crystals, r²SCAN's static permittivity was typically 4% off below 20, and 21% above. Our DFT code gives the electrons' response and force constants. A repeat uses VASP. Our own scripts take slopes where runs give only forces or Berry phases, impose symmetry and sum rules, find the modes, and apply Gonze and Lee's formulas."}, "notes": ["Our DFT code calculated the response to a field and the vibrations at Γ by perturbation theory in B3LYP, for the relaxed crystal. The force constants come from a coarser k-mesh than usual, and are corrected by the change that r²SCAN shows between the two."], "caution": "Some of these results are doubtful; see the notes after them.", "values": {"electronic_permittivity": 3.8, "static_permittivity": null, "refractive_index": 1.949, "birefringence": 0.154, "lowest_optical_vibration_at_Γ_in_cm⁻¹": -117, "highest_vibration_at_Γ_without_the_longitudinal_shift_in_cm⁻¹": 1002, "highest_vibration_at_Γ_with_the_longitudinal_shift_in_cm⁻¹": 1008}, "structure": {"cell": {"a": 7.617, "b": 8.67, "c": 12.142, "alpha": 91.04, "beta": 75.42, "gamma": 77.79}, "sites": [["Ag", "2i", 0.2435, 0.3917, 0.2517], ["Ag", "2i", 0.376, -0.0264, 0.2589], ["Ag", "2i", 0.3061, 0.5623, 0.7593], ["Mo", "2i", 0.0668, 0.7782, 0.482], ["Mo", "2i", 0.16, 0.2259, 0.9661], ["Mo", "2i", 0.1747, 0.005, 0.6744], ["Mo", "2i", 0.2594, 0.8439, 0.9819], ["Mo", "2i", 0.4389, 0.2169, 0.5095], ["O", "1a", 0, 0, 0], ["O", "2i", 0.0378, -0.0107, 0.3833], ["O", "2i", 0.0093, 0.6685, 0.5956], ["O", "2i", 0.1076, 0.1585, 0.7772], ["O", "2i", 0.0971, 0.699, 0.0083], ["O", "2i", 0.1836, 0.2555, 0.1015], ["O", "2i", 0.1664, 0.6447, 0.3675], ["O", "2i", 0.195, 0.1688, 0.5328], ["O", "2i", 0.1867, 0.8389, 0.7501], ["O", "2i", 0.2587, 0.3627, 0.8895], ["O", "2i", 0.2869, 0.8329, 0.5089], ["O", "2i", 0.3139, 0.8549, 0.1093], ["O", "2i", 0.3318, 0.03, 0.9146], ["O", "2i", 0.3938, 0.3546, 0.6206], ["O", "2i", 0.429, 0.3238, 0.3933], ["O", "2i", 0.4399, 0.0067, 0.6147], ["O", "2i", 0.4392, 0.711, 0.8894]], "relaxed_in": "B3LYP", "starting_structure": "a calculated one from the Materials Project"}, "notes_on_the_results": {"notes": ["Electronic permittivity ε∞, with the ions held: principal values of 3.48, 3.85 and 4.08, with a mean of 3.80. Well below the gap and above the vibrations, the mean gives a refractive index of 1.949, and the birefringence is 0.154.", "Born charges in e, as means over directions, with their range over an element's sites: Ag +1.40 to +1.56, Mo +4.57 to +5.44, O −2.76 to −1.31.", "The static permittivity is too unsure to count as a result. A vibration at Γ is imaginary, at 117i cm⁻¹, so in B3LYP the crystal would distort, unless zero-point motion or heat holds it. The ions' response holds only at a minimum. Moving the atoms along the vibration at 117i cm⁻¹ would lower the space group to P1. From the electrons and the real vibrations alone, the static permittivity would be principal values of 8.43, 11.1 and 25.0, with a mean of 14.8.", "Optical vibrations at Γ, without the longitudinal shift, run from 117i to 1002 cm⁻¹, and number 144. The lowest one's kinetic energy is 61% O and 38% Mo, and the highest one's 89% O and 11% Mo. With the field that a long polar wave brings, the highest frequency in any direction is 1008 cm⁻¹.", "By site, the lowest vibration's kinetic energy is 38% O1, 20% Mo2 and 18% Mo4."], "on_the_method": {"caveats": ["The static permittivity is too unsure to count as a result. A vibration at Γ is imaginary, at 117i cm⁻¹, so in B3LYP the crystal would distort, unless zero-point motion or heat holds it."]}}, "run_times": {"this_calculation": ["Our DFT code, B3LYP DFPT Γ-point phonons with their ground state (49 atoms, 6 k-points): 8.0 h on 32 vCPUs (Intel Xeon).", "Our DFT code, r²SCAN DFPT Γ-point phonons with their ground state, 2 runs (49 atoms): 2.1 min (6 k-points) and 8.3 min (24 k-points) on 16 vCPUs.", "Our DFT code, B3LYP single point (49 atoms, 6 k-points): 61 s on 16 vCPUs (AMD EPYC).", "Our DFT code, B3LYP DFPT permittivity and Born charges with their ground state (49 atoms, 6 k-points): 12 min on 32 vCPUs (AMD EPYC).", "Together these used 266 vCPU-hours."]}}